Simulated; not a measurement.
{"series": "Capture at the levels of Ta_Ga in zinc-blende GaP", "what_changes": "the charge", "about": "These values are gathered from the members' own records, and the series may have further members that aren't given here. A pair of members is compared in the methods that have both. The methods disagree on it if two put it in opposite orders, each by more than any stated margin, and it's otherwise too close to tell if one is within that margin. Signs are counted likewise. A percentage is null where the mean size is within the margin. Agreement between methods doesn't show that they're right.", "quantities": [{"quantity": "the level above the valence band, in eV", "methods_and_checks": ["DFT, in supercells of 120 to 224 sites, with the screened hybrid HSE06, r²SCAN with 1/ε∞ of exact exchange (DD-r²SCAN), the middle-range hybrid HISS and plain r²SCAN. Each has its own band edges and its own curves, along the line between the two charges' minima. A small v is a vacancy. HSE06's levels passed their lab check, missing 55 measured ones, mostly in Si, Ge and GaN, by 0.13 eV on average (10% of the gap), while HISS's and r²SCAN's failed it. HSE06's differences within a host missed by 0.14 eV, nearly their own mean size, its only three in oxides were about 0.4 eV too shallow, and no gate oxide or silicon nitride was checked."], "members": [{"member": "(+2/+1)", "HSE06": 0.31, "DD-r²SCAN": 0.32, "HISS": 0.34, "r²SCAN": 0.14}, {"member": "(+1/0)", "HSE06": 0.81, "DD-r²SCAN": 0.77, "HISS": 0.93, "r²SCAN": 0.55}, {"member": "(0/-1)", "note": "Its own record has further notes.", "HSE06": 2.19, "DD-r²SCAN": 2.22, "HISS": 2.54, "r²SCAN": 1.82}], "agreement": {"margin": 0.03, "all methods": {"on_each_member's_sign": {"agree": 3, "disagree": 0}, "on_each_pair's_order": {"agree": 3, "disagree": 0}}, "DD-r²SCAN against HSE06": {"on_each_member's_sign": {"agree": 3, "disagree": 0}, "on_each_pair's_order": {"agree": 3, "disagree": 0}, "mean_difference": 0.0, "mean_absolute_difference_as_percent_of_the_mean_size": 2.4, "mean_absolute_difference_in_changes_between_members_as_percent_of_their_mean_size": 3.7}, "HISS against HSE06": {"on_each_member's_sign": {"agree": 3, "disagree": 0}, "on_each_pair's_order": {"agree": 3, "disagree": 0}, "mean_difference": 0.167, "mean_absolute_difference_as_percent_of_the_mean_size": 15.1, "mean_absolute_difference_in_changes_between_members_as_percent_of_their_mean_size": 17.0}, "r²SCAN against HSE06": {"on_each_member's_sign": {"agree": 3, "disagree": 0}, "on_each_pair's_order": {"agree": 3, "disagree": 0}, "mean_difference": -0.267, "mean_absolute_difference_as_percent_of_the_mean_size": 24.2, "mean_absolute_difference_in_changes_between_members_as_percent_of_their_mean_size": 10.6}}}, {"quantity": "the mean of the two charges' relaxation energies, in eV", "methods_and_checks": ["DFT, in supercells of 120 to 224 sites, with the screened hybrid HSE06, r²SCAN with 1/ε∞ of exact exchange (DD-r²SCAN), the middle-range hybrid HISS and plain r²SCAN. Each has its own band edges and its own curves, along the line between the two charges' minima. A small v is a vacancy. These missed their lab check: 20 in HSE06, mostly in GaN, were too large by 0.17 eV on average (53% of their mean), as an offset and not a factor, though changes within a host were good to 28%."], "members": [{"member": "(+2/+1)", "HSE06": 0.14, "DD-r²SCAN": 0.13, "HISS": 0.16, "r²SCAN": 0.11}, {"member": "(+1/0)", "HSE06": 0.11, "DD-r²SCAN": 0.11, "HISS": 0.12, "r²SCAN": 0.1}, {"member": "(0/-1)", "note": "Its own record has further notes.", "HSE06": 0.08, "DD-r²SCAN": 0.08, "HISS": 0.08, "r²SCAN": 0.07}], "agreement": {"margin": 0.03, "all methods": {"on_each_member's_sign": {"agree": 3, "disagree": 0}, "on_each_pair's_order": {"disagree": 0, "too_close_to_tell": 2}}, "DD-r²SCAN against HSE06": {"on_each_member's_sign": {"agree": 3, "disagree": 0}, "on_each_pair's_order": {"disagree": 0, "too_close_to_tell": 2}, "mean_difference": -0.00333, "mean_absolute_difference_as_percent_of_the_mean_size": 3.0, "mean_absolute_difference_in_changes_between_members_as_percent_of_their_mean_size": 16.7}, "HISS against HSE06": {"on_each_member's_sign": {"agree": 3, "disagree": 0}, "on_each_pair's_order": {"disagree": 0, "too_close_to_tell": 2}, "mean_difference": 0.01, "mean_absolute_difference_as_percent_of_the_mean_size": 9.1, "mean_absolute_difference_in_changes_between_members_as_percent_of_their_mean_size": 33.3}, "r²SCAN against HSE06": {"on_each_member's_sign": {"agree": 3, "disagree": 0}, "on_each_pair's_order": {"disagree": 0, "too_close_to_tell": 2}, "mean_difference": -0.0167, "mean_absolute_difference_as_percent_of_the_mean_size": 15.2, "mean_absolute_difference_in_changes_between_members_as_percent_of_their_mean_size": 33.3}}}, {"quantity": "the classical barrier to capturing a hole, in eV, where the level is in the gap and the curves give one under 2.5", "methods_and_checks": ["DFT, in supercells of 120 to 224 sites, with the screened hybrid HSE06, r²SCAN with 1/ε∞ of exact exchange (DD-r²SCAN), the middle-range hybrid HISS and plain r²SCAN. Each has its own band edges and its own curves, along the line between the two charges' minima. A small v is a vacancy. These missed their lab check: half of 16 in HSE06 were 0.12 to 2.3 eV where the measured activation energy is under 0.09, so a high one doesn't show that the real capture is slow."], "members": [{"member": "(+2/+1)", "HSE06": 0.06, "DD-r²SCAN": 0.07, "HISS": 0.05, "r²SCAN": 0.0}, {"member": "(+1/0)", "note": "HSE06's, DD-r²SCAN's, HISS's and r²SCAN's rest on an extended curve."}, {"member": "(0/-1)", "note": "Its own record has further notes. HSE06's is over 2.5."}]}]}